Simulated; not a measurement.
{"reaction": "[TiOCl₄(H₂O)]²⁻ + H⁺ + e⁻ ⇌ [TiCl₄(OH)(H₂O)]²⁻", "what": "Reduction of Ti(IV) with 4 × chloride, at a net charge of −2, to Ti(III), with a proton for each electron", "ligand": {"name": "chloride", "as_a_neutral_molecule": "HCl", "SMILES_without_its_movable_protons,_and_with_its_donors_numbered": "[Cl-:1]"}, "about": "An equilibrium in water at 25 °C and infinite dilution, of the sort that decides what wet etches, cleans and polishes dissolve and keep in solution. A complex here has one central atom, and is given in its lowest form found, with whatever number of bound waters that has. Ions and ligands are crossed to fill series, so many of these species would really precipitate, polymerise or react further, or form too slowly to be seen, and none of that is considered.", "series": ["Reduction of M(IV) with 4 × chloride, at a net charge of −2, to M(III), with a proton for each electron", "Reduction of Ti(IV) with 4 × L, at a net charge of −2, to Ti(III), with a proton for each electron", "Reduction of Ti(IV) with n × chloride, at a net charge of −2, to Ti(III), with a proton for each electron", "Reduction of Ti(IV) with 4 × chloride, at a net charge of q, to Ti(III), with a proton for each electron"], "method": {"solvent": "There are two models of the water, both inside a continuum. The fuller one gives each solute 12 explicit outer waters, beyond any that are bound to its centre. The other has no outer waters. The continuum has no hydrogen bonds, and hydrates small or highly charged ions too weakly, so without outer waters a reaction that neutralises charge is often too favourable by many powers of ten.", "structures": "The learned potential OrbMol-v2, with a cheap continuum and corrections from DFT, searched the number of bound waters, the donors, the protons' places, the shape and the conformation. The lowest forms were then relaxed in B3LYP-D4 by PySCF, in C-PCM water with SMD's radii, with def2-SVP on H to F, def2-TZVP on heavier atoms (less the main groups' f functions), and diffuse functions on N, chalcogens and halogens. They were ranked by their free energy in ωB97M-V, the main method, less 8 kJ/mol for each bound water, which is our estimate of its gain from outer waters. The lowest was given outer waters, as were any close second and any likely form with one or two more bound waters, which may last only among outer ones. The lowest of those was then taken, by that method and the potential's vibrations, or by DFT's own where those were in doubt. It's used in every method. The model with no outer waters uses the form from which that cluster was begun, which needn't be its own lowest. Except under its clusters, a species is described below as it is with no outer waters.", "outer_waters": "The learned potential searched about 250 arrangements of the outer waters on that form, and B3LYP-D4 relaxed the whole of the likeliest cluster in which the solute keeps its protons and ligands. Its vibrations are from one-sided differences of DFT's forces, less the potential's estimate of their anharmonic error. A solute X has the chemical potential of X(H₂O)₁₂, less that of (H₂O)₁₂ at a twelfth of the liquid's concentration. One minimum so stands for the liquid's many arrangements. Bound waters may come off as it relaxes, which leaves more than 12 outer ones, and those further ones are subtracted at water's own chemical potential. The solute's conformation isn't searched again among the waters, so it may keep an inner hydrogen bond that they would really open. A free ligand, or an ion with only water's ligands, usually has the mean of two or three independent searches. Any CCSD(T) value with outer waters is ωB97M-V's, plus what CCSD(T) changes in the reaction without them, in which each proton is for this counted as H₃O⁺ less H₂O. There is none if a species has another form among the waters.", "free_energies": "All methods share the terms for nuclear motion: a rigid rotor with B3LYP-D4's unscaled harmonic vibrations, from differences of its forces, with Grimme's free-rotor entropy for modes under about 100 cm⁻¹. Small imaginary wavenumbers, which waters' nearly free turns often give, count as real. The terms include the spin's multiplicity and the symmetry number, which for a complex and its clusters is that of its donors on the nearest ideal polyhedron, halved if it's chiral and its ligand isn't. A linear complex has the whole molecule's, if that is larger. Other forms, conformers and orbital degeneracy aren't counted. Solutes are at 1 mol/L, and water is the pure liquid.", "stand_ins": "So it searched again, with a closed-shell element standing in for the centre, for the forms and outer waters of [TiOCl₄]²⁻, and for the forms and outer waters of [TiCl₄(OH)(H₂O)]²⁻. DFT relaxed both results with the real element, and the second was taken if it was clearly lower or a new form.", "energies": "Final energies are single points by PySCF, in the def2-TZVPD basis with density fitting, in SMD's continuum of water at 25 °C, with SMD18's radii for Br and I and at least 2 Å for each metal. Elements past Kr have def2's scalar-relativistic core potentials, and there is no other relativity, no spin–orbit coupling and no counterpoise correction. The second continuum is C-PCM, with 1.2 times the van der Waals radii (1.32 Å for H, and at least 2.4 Å for metals) and no surface tensions. The values in a vacuum are on the same structures. There most ions with two or more negative charges don't bind their last electrons, which only the basis holds in. Open shells are unrestricted. Several fillings of the centre's open shell were tried where its levels lie close.", "water": "With outer waters, a water molecule's chemical potential is the step from (H₂O)₁₂ to (H₂O)₁₃, by the means of about 16 searches of each. Without them, it's that of one molecule in the continuum, at 55.34 mol/L.", "electrons": "The electron is at the standard hydrogen electrode, with H₂ gas at 1 bar calculated in the same method.", "properties": "Charges, spins and Wiberg's bond orders are of ωB97M-V's orbitals in SMD, in intrinsic atomic orbitals that are built on the free atoms' Hartree–Fock orbitals. The frontier levels are that calculation's too, where the lowest empty one is often a diffuse state, and the dipole is about the centre of mass.", "tests": "Of 464 species that were searched again with twice the starts, 13 came out over 14 kJ/mol lower with outer waters, which is 2.5 powers of ten in a constant, and 13 as much higher. The largest fall was 25 kJ/mol. Of 925 searches of outer waters on ions that had several, 1 ended over 25 kJ/mol above their middle one, or the lower of two. Such a stray is left out, but wouldn't be noticed in a complex with a ligand, which nearly always has only one. In 189 reactions with no outer waters, ωB97M-V/def2-QZVPPD was 2.9 kJ/mol from the main method on average (4.2% of their free energies' mean size). In 189 reactions with no outer waters, ωB97M-V by Psi4 was 0.9 kJ/mol from the main method on average (1.3% of their free energies' mean size).", "runs": "The runs below include those on rival forms, whose warnings needn't apply to the forms that are used."}, "results": [{"model": "with 12 outer waters", "equation": "[TiOCl₄(H₂O)]²⁻ + H⁺ + e⁻ ⇌ [TiCl₄(OH)(H₂O)]²⁻", "known_error": "Against 76 potentials that were measured, or follow from measured constants, ωB97M-V's values with 12 outer waters were 0.20 V off on average (34% of their mean size), with a mean error of +0.12. The other methods' average misses were: PBE0-D3(BJ) 0.19, r²SCAN-D4 0.31, CCSD(T) 0.08 (on 12). Between like-charged cases that differ only in the ion or the ligand, the 104 changes were off by 35% of their measured mean size, and 96% of the 83 of 0.2 V or more had the right sign. Within one oxidation state, the 46 changes were off by 14% of their measured mean size, and 100% of the 35 of 0.2 V or more had the right sign. The check of ωB97M-V, whose marks were 0.3 V, 50% and 85%, was passed. For the 2 with this case's charges, the mean error was −0.12. For the 6 with this ligand, the mean error was +0.02, with a standard deviation of 0.19. Too few have this ion to give an error for those.", "scatter": "Independent searches of one solute's outer waters scatter by about 6 kJ/mol, which here is a standard deviation of about 0.08 in the value.", "standard potential against the hydrogen electrode, in V": {"ωB97M-V": 0.25, "PBE0-D3(BJ)": 0.13, "r²SCAN-D4": -0.36}, "agreement": "The 3 methods differ in sign, and span 0.61, or 244% of ωB97M-V's value. They share the structures and the model of the water, whose errors aren't in that spread."}, {"model": "with no outer waters", "equation": "[TiOCl₄]²⁻ + H₂O + H⁺ + e⁻ ⇌ [TiCl₄(OH)(H₂O)]²⁻", "known_error": "Against 76 potentials that were measured, or follow from measured constants, ωB97M-V's values with no outer waters were 0.47 V off on average (83% of their mean size), with a mean error of +0.43. The other methods' average misses were: PBE0-D3(BJ) 0.36, r²SCAN-D4 0.27, LC-ωPBE-D3(BJ) 0.44, CCSD(T) 0.29 (on 12). Between like-charged cases that differ only in the ion or the ligand, the 104 changes were off by 29% of their measured mean size, and 99% of the 83 of 0.2 V or more had the right sign. Within one oxidation state, the 46 changes were off by 18% of their measured mean size, and 100% of the 35 of 0.2 V or more had the right sign. The check of ωB97M-V, whose marks were 0.3 V, 50% and 85%, was missed. For the 2 with this case's charges, the mean error was −0.19. For the 6 with this ligand, the mean error was +0.51, with a standard deviation of 0.38. Too few have this ion to give an error for those.", "standard potential against the hydrogen electrode, in V": {"ωB97M-V": 0.01, "PBE0-D3(BJ)": -0.22, "r²SCAN-D4": -0.64, "LC-ωPBE-D3(BJ)": 0.0}, "agreement": "The 4 methods differ in sign, and span 0.65. They share the structures and the model of the water, whose errors aren't in that spread.", "in_another_continuum": {"ωB97M-V in C-PCM": 0.16}}], "change_per_unit_of_pH_V": -0.059, "free_energy's_parts_kJ_per_mol, with H₂ as the reductant": {"ωB97M-V energy in a vacuum": -51.4, "ωB97M-V SMD solvation": 3.2, "B3LYP-D4 nuclear motion, with spin and symmetry": 47.3, "total with no outer waters": -0.9, "ωB97M-V change to the model with outer waters": -23.5, "total with 12 outer waters": -24.4}, "species": [{"species": "[TiOCl₄]²⁻", "spin": "singlet", "coordination_number": 5, "shape": "square pyramidal", "opposite_each_other": ["Cl and Cl", "Cl and Cl"], "bonds_to_the_centre": [{"donor": "Cl", "B3LYP-D4_lengths_Å": [2.413, 2.414, 2.414, 2.414], "ωB97M-V_bond_orders": [0.6, 0.59, 0.59, 0.59]}, {"donor": "O", "B3LYP-D4_lengths_Å": [1.639], "ωB97M-V_bond_orders": [1.93]}], "ωB97M-V_charges_e": {"Ti": 1.09, "Cl, on average": -0.6, "O": -0.67}, "ωB97M-V_levels_eV": {"highest filled": -9.087, "lowest empty": 0.454}, "ωB97M-V_dipole_D": 1.94, "ωB97M-V_SMD_solvation_energy_kJ_per_mol": -716.5, "B3LYP-D4_zero_point_energy_kJ_per_mol": 19.1, "symmetry_number": 4, "searched": {"relaxations by the learned potential": 528, "constitutions ranked by DFT": 19, "forms that DFT began to relax": 13}, "B3LYP-D4_harmonic_wavenumbers_cm⁻¹": "45 142 144 160 171 197 228 231 292 312 312 960", "B3LYP-D4_atoms_Å": "Ti 0.000 0.000 0.000; Cl 0.561 -0.002 -2.348; Cl -1.670 1.658 -0.536; Cl 2.273 -0.701 0.408; Cl 0.034 0.947 2.220; O -0.870 -1.377 0.185", "forms_compared_with_outer_waters": {"about": "Each is from its own search, and as DFT left it. Their free energies are by ωB97M-V and the learned potential's vibrations, and are unsure by about 10 kJ/mol. ", "forms": [{"form": "[TiOCl₄(H₂O)]²⁻", "spin": "singlet", "shape": "octahedral", "donors": {"Cl": 4, "O": 1, "H₂O": 1}, "free_energy_kJ_per_mol": 0}, {"form": "[TiOCl₄]²⁻", "spin": "singlet", "shape": "square pyramidal", "donors": {"Cl": 4, "O": 1}, "free_energy_kJ_per_mol": 4}]}, "its_clusters_with_outer_waters": [{"its_form_in_this_cluster": {"form": "[TiOCl₄(H₂O)]²⁻", "spin": "singlet", "shape": "octahedral", "donors": {"Cl": 4, "O": 1, "H₂O": 1}}, "hydrogen_bonds_given_to_the_outer_waters": 2, "hydrogen_bonds_taken_from_them": 7, "ωB97M-V_charge_on_them_e": -0.28, "B3LYP-D4_bonds_to_the_centre_Å": {"Cl": [2.431, 2.436, 2.438, 2.468], "O": [1.641], "H₂O": [2.622]}, "ωB97M-V_chemical_potential_less_that_with_no_outer_waters_kJ_per_mol": -6.2}], "the_first_cluster's_B3LYP-D4_atoms_Å": "Ti 0.000 0.000 0.000; Cl 1.555 -0.383 -1.828; Cl -1.393 1.329 -1.496; Cl 1.761 -0.829 1.517; Cl -1.128 1.005 1.911; O -0.868 -1.391 -0.071; O 1.322 2.252 0.227; H 0.675 2.991 0.294; H 1.783 2.422 -0.622; O 4.463 1.730 3.381; H 5.151 1.898 4.042; H 3.711 1.289 3.857; O -0.441 5.080 -4.913; H -0.212 4.680 -4.040; H -0.564 6.023 -4.725; O 2.612 2.600 -2.295; H 3.515 2.651 -1.878; H 2.420 1.647 -2.393; O 4.573 0.660 0.812; H 4.649 1.023 1.723; H 3.692 0.237 0.810; O 2.835 3.583 2.116; H 2.399 3.023 1.429; H 3.481 2.988 2.563; O -0.186 4.589 0.205; H -0.112 4.538 -0.776; H -1.134 4.496 0.386; O 0.194 3.930 -2.482; H -0.342 3.127 -2.308; H 1.118 3.590 -2.453; O 0.676 2.929 3.796; H 1.400 3.291 3.235; H 0.098 2.454 3.165; O 4.972 2.717 -0.994; H 4.860 3.553 -0.482; H 4.829 1.994 -0.336; O 4.501 5.026 0.498; H 3.967 5.659 -0.003; H 3.864 4.585 1.116; O -2.549 -2.165 2.008; H -1.970 -1.967 1.238; H -2.512 -1.344 2.523; O 2.170 0.641 4.361; H 1.952 0.131 3.555; H 1.609 1.449 4.280"}, {"species": "[TiCl₄(OH)(H₂O)]²⁻", "spin": "doublet", "spins_tried": ["doublet"], "ωB97M-V_⟨S²⟩": 0.752, "coordination_number": 6, "shape": "octahedral", "opposite_each_other": ["Cl and Cl", "Cl and H₂O", "Cl and OH"], "bonds_to_the_centre": [{"donor": "Cl", "B3LYP-D4_lengths_Å": [2.448, 2.483, 2.504, 2.545], "ωB97M-V_bond_orders": [0.56, 0.5, 0.49, 0.43]}, {"donor": "OH", "B3LYP-D4_lengths_Å": [1.896], "ωB97M-V_bond_orders": [0.83]}, {"donor": "H₂O", "B3LYP-D4_lengths_Å": [2.282], "ωB97M-V_bond_orders": [0.23]}], "ωB97M-V_charges_e": {"Ti": 1.12, "Cl, on average": -0.68, "H₂O": 0.1, "OH": -0.49}, "ωB97M-V_spin_on_the_centre": 0.97, "most_positive_proton": {"on": "O", "ωB97M-V_charge_e": 0.415, "B3LYP-D4_bond_length_Å": 0.973}, "ωB97M-V_levels_eV": {"highest filled": -7.648, "lowest empty": 0.658}, "ωB97M-V_dipole_D": 7.5, "ωB97M-V_SMD_solvation_energy_kJ_per_mol": -744.1, "B3LYP-D4_zero_point_energy_kJ_per_mol": 106.7, "symmetry_number": 1, "searched": {"relaxations by the learned potential": 352, "constitutions ranked by DFT": 11, "forms that DFT began to relax": 18}, "other_forms": [{"form": "[TiCl₄(OH)]²⁻", "spin": "doublet", "shape": "trigonal bipyramidal", "donors": {"Cl": 4, "OH": 1}, "free_energy_above_it_with_no_outer_waters_kJ_per_mol": {"ωB97M-V": 7.0, "PBE0-D3(BJ)": -0.2, "r²SCAN-D4": 2.3, "LC-ωPBE-D3(BJ)": 2.7}}], "B3LYP-D4_harmonic_wavenumbers_cm⁻¹": "70 86 96 102 133 140 145 169 188 191 207 212 240 254 268 297 504 531 556 585 1590 3709 3780 3791", "B3LYP-D4_atoms_Å": "Ti 0.000 0.000 0.000; Cl 0.076 2.187 -1.300; Cl -2.440 -0.189 -0.062; Cl 0.330 -2.141 1.214; Cl 0.011 1.283 2.150; O 2.238 0.384 0.222; O 0.421 -0.845 -1.645; H 0.470 -0.243 -2.403; H 2.372 0.691 1.136; H 2.422 1.167 -0.325", "its_clusters_with_outer_waters": [{"hydrogen_bonds_given_to_the_outer_waters": 3, "hydrogen_bonds_taken_from_them": 11, "ωB97M-V_charge_on_them_e": -0.35, "B3LYP-D4_bonds_to_the_centre_Å": {"Cl": [2.49, 2.526, 2.532, 2.548], "OH": [1.891], "H₂O": [2.167]}, "ωB97M-V_chemical_potential_less_that_with_no_outer_waters_kJ_per_mol": -20.7}], "the_first_cluster's_B3LYP-D4_atoms_Å": "Ti 0.000 0.000 0.000; Cl 0.059 2.524 0.098; Cl -2.480 0.050 -0.222; Cl -0.019 -2.545 0.132; Cl -0.145 0.047 2.527; O 2.155 -0.021 0.221; O 0.292 -0.076 -1.866; H -0.486 -0.082 -2.476; H 2.519 -0.190 1.136; H 2.609 0.796 -0.119; O 3.045 -2.614 -0.533; H 3.008 -1.643 -0.402; H 2.115 -2.860 -0.333; O 3.297 -0.339 -4.764; H 2.946 -0.435 -5.662; H 2.809 -1.012 -4.221; O 3.825 -3.145 2.094; H 4.785 -3.252 2.179; H 3.661 -3.044 1.127; O 2.043 1.558 -3.171; H 2.517 0.996 -3.827; H 1.424 0.938 -2.704; O 1.876 -1.975 -3.122; H 1.288 -1.331 -2.655; H 2.433 -2.331 -2.403; O -3.741 -2.193 1.740; H -3.373 -1.535 1.117; H -2.954 -2.490 2.247; O 2.994 -0.585 2.694; H 3.274 -1.528 2.591; H 2.072 -0.611 3.011; O -2.110 2.545 -4.232; H -1.300 2.928 -3.804; H -1.968 2.654 -5.185; O -2.015 -0.073 -3.404; H -2.084 0.857 -3.735; H -2.483 -0.064 -2.547; O 0.104 3.510 -2.967; H 0.836 2.909 -3.233; H -0.021 3.289 -2.020; O 3.140 2.294 -0.786; H 2.892 2.076 -1.719; H 2.334 2.728 -0.444; O -1.298 -2.888 3.008; H -0.880 -3.072 2.142; H -1.014 -1.963 3.156"}], "run_times": ["a search by a learned potential (OrbMol-v2, with a cheap continuum), with single points by B3LYP-D4 in C-PCM water in PySCF, 2 runs (3 to 12 atoms): 18 to 218 s each on 8 vCPUs (AMD EPYC).", "relaxation of the likeliest forms by B3LYP-D4 in C-PCM water, in PySCF, 5 runs (9 to 13 atoms): 126 to 942 s each on 8 vCPUs (AMD EPYC).", "a search by a learned potential (OrbMol-v2, with a cheap continuum), with single points and forces by B3LYP-D4 in C-PCM water in PySCF, 2 runs (13 to 15 atoms): 199 to 215 s each on 8 vCPUs (AMD EPYC, Intel Xeon).", "a search by a learned potential (OrbMol-v2, with a cheap continuum and a closed-shell stand-in for the centre), with single points and forces by B3LYP-D4 in C-PCM water in PySCF, 2 runs (12 to 13 atoms): 124 to 282 s each on 8 vCPUs (AMD EPYC).", "relaxation of the likeliest forms by B3LYP-D4 in C-PCM water, in PySCF (3 atoms): 17 s on 4 vCPUs (AMD EPYC).", "vibrations by B3LYP-D4 in C-PCM water, in PySCF, 3 runs (2 to 6 atoms): 5 to 131 s each on 4 vCPUs (AMD EPYC).", "def2-TZVPD single points in PySCF, in four functionals in SMD water, and in ωB97M-V also in C-PCM and a vacuum, 8 runs (2 to 10 atoms): 5 to 504 s each on 4 vCPUs (AMD EPYC, Intel Xeon).", "a search for forms with more bound waters by a learned potential (OrbMol-v2, with a cheap continuum), with single points by B3LYP-D4 in C-PCM water in PySCF (12 atoms): 65 s on 8 vCPUs (AMD EPYC).", "a search of outer waters by a learned potential (OrbMol-v2, with a cheap continuum), 3 runs (42 to 46 atoms): 426 to 794 s each on 32 vCPUs (AMD EPYC, Intel Xeon).", "relaxation with outer waters by B3LYP-D4 in C-PCM water, in PySCF, 6 runs (42 to 46 atoms): 743 to 1,645 s each on 16 vCPUs (AMD EPYC, Intel Xeon).", "a search of outer waters by a learned potential (OrbMol-v2, with a cheap continuum), with a closed-shell stand-in for the centre, 3 runs (42 to 46 atoms): 468 to 976 s each on 32 vCPUs (AMD EPYC, Intel Xeon).", "def2-TZVPD single points in PySCF, in three functionals in SMD water, 3 runs (42 to 46 atoms): 961 to 1,237 s each on 16 vCPUs (AMD EPYC).", "vibrations with outer waters by B3LYP-D4 in C-PCM water, in PySCF, 5 runs (45 to 46 atoms): 1,402 to 1,650 s each on 32 vCPUs (AMD EPYC, Intel Xeon).", "vibrations by B3LYP-D4 in C-PCM water, in PySCF, 2 runs (7 to 10 atoms): 68 to 193 s each on 16 vCPUs (AMD EPYC, Intel Xeon).", "relaxation by B3LYP-D4 in C-PCM water, in PySCF (2 atoms): 17 s on 4 vCPUs (AMD EPYC)."]}